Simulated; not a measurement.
{"formula": "Sr3Ta2VO9", "space_group": "P-3m1", "property": "magnetocrystalline anisotropy and orbital moments", "method": {"name": "r²SCAN with spin–orbit coupling, in the projected form, by second variation", "program": "dft", "known_error": "On insulators with first-row d³ or high-spin d⁵ ions in our tests, it missed the measured anisotropy by up to 0.35 meV per magnetic atom. On eight of those in the DFT code, second variation missed by up to 0.13 meV, which was half of that crystal's measured value, and gave the wrong sign for one with a tiny anisotropy. r²SCAN has no unique form for spins that can tilt. On 60 random magnets with small cells, in the DFT code but with older PAW data and coarser k-meshes, the spin–orbit part in its multicollinear form, which we trust less, differed from the projected form's by a median of 21%, and had the other sign for 6. In the projected form, second variation came within 10% of self-consistent runs for 56 of the 58 of those that had both."}, "notes": ["These values belong to the calculated collinear order, which may well not be the real one, and another order would have others.", "Spin–orbit coupling is added to the collinear state by second variation. In r²SCAN the spin moments within atomic spheres are V ±1.90 μB. This calculation leaves out the U, so its moments and gap differ from the ground state's. Without spin–orbit coupling, and on a rough k-mesh, the gap is about 0.7 eV.", "With so heavy an element, second variation can be a third off a self-consistent result.", "The anisotropy is for 0 K, and includes the dipolar energy. We haven't tested the orbital moments against measurements.", "The remaining notes are on the crystal's structure and ground state.", "In our tests on oxides, the gap in r²SCAN with a U missed measured ones by 0.5 eV on average, and was about as often too wide as too narrow.", "r²SCAN+U can choose the wrong magnetic order, or give one to a crystal that really has none."], "caution": "The crystal's structure or ground state is in some doubt; see the notes after the results.", "values": {"anisotropy_constant_MJ_per_m3": 0.042, "anisotropy_energy_meV_per_magnetic_atom": 0.051, "easy_axis": "[−0.27 −0.53 1]", "hard_axis": "[0.50 1 0.26]", "direction_is_clear_of_the_known_error": false, "orbital_moments_μB": {"spins along [−0.27 −0.53 1]": {"Ta": -0.003, "V": -0.034}, "spins along a": {"Ta": -0.003, "V": -0.032}}}, "structure": {"cell": {"a": 5.664, "c": 6.97}, "sites": [["Sr", "1a", 0, 0, 0], ["Sr", "2d", "1/3", "2/3", 0.3393], ["Ta", "2d", "1/3", "2/3", 0.8236], ["V", "1b", 0, 0, 0.5], ["O", "3e", 0.5, 0, 0], ["O", "6i", 0.1694, 0.8306, 0.6724]], "relaxed_in": "r²SCAN+U (U = 1 eV on V)", "starting_structure": "a calculated one from the Alexandria database"}, "ground_state": {"method": "r²SCAN+U", "program": "dft", "energy_above_hull_meV_per_atom": 0, "magnetic_order": "antiferromagnetic"}, "notes_on_the_results": {"notes": ["In the calculated order, spins are opposed in 2/3 of the V–V pairs at 5.66 Å and in none at 6.97 Å. The real crystal's pattern can be another.", "The easiest direction comes out as [−0.27 −0.53 1]. Spins along a cost 0.051 meV per magnetic atom more, and along [0.50 1 0.26], the hardest, 0.074. The barrier between the first two is K = 0.042 MJ/m³. In our tests on insulators semilocal functionals have missed by as much as this K, so which direction is easiest is in some doubt. The order has less symmetry than the crystal, and this is for the domain whose spins are reversed by the shortest step along [110] and kept by that along a.", "In meV per magnetic atom, the energy along a less that along [−0.27 −0.53 1] is made of +0.054 from spin–orbit coupling in second variation and −0.002 from the dipolar fields between the atoms (without a sample's shape). Half the change in each element's spin–orbit energy is Sr +0.002, Ta +0.050, V +0.004, O +0.000. That splits what two elements cause together equally between them, and would add up to the first part if second order were exact.", "Orbital moments are means over a site's atoms, projected on orthogonalised (Löwdin) atomic orbitals, in second variation, and positive where parallel to the atom's spin.", "The dipolar part is summed over the spin density of the run without spin–orbit coupling. It leaves out each atom's field on itself, taking an atom to be all the points that lie nearest to it. With touching spheres as the atoms, it would be −0.004 meV per magnetic atom, in place of −0.002.", "In its projected form, r²SCAN sees the spin density only along the direction that is being tested, so a tilt of the spins away from that direction has no exchange field.", "The finest k-mesh has 384 points, with a smearing of 0.05 eV. The directions are compared by their free energies at that smearing. The PAW data and the cutoff, of 594 eV, are the defaults of the DFT code.", "The remaining notes are on the crystal's structure and ground state.", "The lowest calculated mixture of competing phases rests on the fitted energy of V, with which that metal's compounds are usually off by 0.1 eV for each of its atoms, and seldom by over 0.3. Alloys and other metal-rich compounds of V are left out in r²SCAN+U, and one of them might lower the mixture.", "A non-collinear magnetic order, of which none was calculated, is likely to be lower."]}, "run_times": {"this_property": ["r²SCAN single point (30 atoms, 48 k-points, spin-polarised): 56 s on 8 vCPUs (Intel Xeon).", "NumPy and SciPy, dipolar sum over the spin density: 20 s on 8 vCPUs (Intel Xeon).", "r²SCAN single point with force-theorem magnetic anisotropy, continued from the converged state, 2 runs (30 atoms, 48 k-points, spin-polarised): 3.2 min and 10 min (384-point k-mesh for the non-self-consistent bands) on 8 vCPUs (Intel Xeon).", "Together these used 1.9 vCPU-hours."]}}